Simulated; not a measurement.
{"subject": "A step of wet etching: the Ge–H bond of GeH(GeH₃)₂–H, attacked in water by HF, with 3 further water molecules", "context": "The cluster is a free molecule that stands for one site of germanium, with no lattice to hold it. The etchant is met in dilute HF. Clusters and etchants are crossed systematically, so this needn't be a workable etch, and one step's rate isn't a film's etch rate.", "cluster_smiles": "[GeH3][GeH:1]([GeH3])[H:2]", "etchant_smiles": "[FH:3]", "numbered_atoms": "1 is the centre, 2 leaves it, and 3 or an atom like it attacks. Protons on N, O, S and halogens are free to move, so the names are of the starting forms.", "total_charge": 0, "method": {"search": "A learned potential (OrbMol-v2), with a correction for the solvent that we fitted to DFT, searched at random for the complexes, intermediates and saddles, with protons passing directly or by way of the other molecules. It kept only paths on which the named etchant breaks the named bond, though a water may bind the centre too, and which leave the cluster's other bonds whole. So an attack by another of the molecules, on another bond or on a capping group may be faster. Most of that search ran on a quicker network that we taught to copy the potential, which then refined the lowest. All structures are closed shells, so no path by way of radicals, or of the solid's own electrons and holes, was searched.", "structures_and_vibrations": "B3LYP-D4 in PySCF, in a C-PCM continuum of water with SMD's radii (but at least 2 Å for metals), then converged the lowest candidates, followed each saddle downhill to both its ends by relaxations in short steps, and gave the vibrations, by differences of its forces. Its basis is def2-SVP on H to F, and def2-TZVP on heavier atoms without the main groups' f functions, with diffuse functions on N, chalcogens and halogens. Every structure, vibration and energy here is from DFT or beyond. ", "energies": "Final energies are single points by PySCF, in the def2-TZVPD basis with density fitting, in SMD's continuum of water at 25 °C, with SMD18's radii for Br and I and at least 2 Å for each metal. Elements past Kr have def2's scalar-relativistic core potentials, and there is no other relativity, no spin–orbit coupling and no counterpoise correction. The second continuum is C-PCM, with 1.2 times the van der Waals radii (1.32 Å for H, and at least 2.4 Å for metals) and no surface tensions. The values in a vacuum are on the same structures. There most ions with two or more negative charges don't bind their last electrons, which only the basis holds in. CCSD(T) is a composite estimate of its basis limit in a vacuum, with ωB97M-V's solvation energy added: Hartree–Fock in quadruple zeta, MP2's correlation extrapolated from triple and quadruple zeta (both by PySCF), and Psi4's DLPNO-CCSD(T) less its local MP2 in triple zeta, with its normal cut-offs, but for a tight one on pairs and looser ones on triples. The bases are jun-cc-pV(n+d)Z for H, B to F and Al to Cl, cc-pwCVnZ for the d block, and aug-cc-pwCVnZ less its highest diffuse shell for the heavier p block, with core potentials from Cu on. The d block's outer cores and the heavier p block's d shells are correlated, and other cores are frozen. On 14 small reactions of ours, the local approximation was 0.014 eV (0.6% of their mean size) from canonical CCSD(T) on average, and at most 0.04 eV (3%), and bound every complex a little too weakly.", "charges_and_bond_orders": "Charges, Wiberg's bond orders (both in intrinsic atomic orbitals) and frontier levels are ωB97M-V's in SMD. Atoms are numbered by their lines in that point's own structure, and angles are in degrees.", "free_energies": "A free energy adds to each method's energy the zero-point and thermal terms of a rigid rotor and harmonic oscillator, with Grimme's free-rotor entropy for soft modes, at 1 mol/L. Each state is the lowest arrangement that was found for it, with no symmetry number or entropy of conformers, so values are for one bond. Changes of conformer and of hydrogen bonds, the moves of protons away from an intermediate's centre or within the reactants' and products' complexes, and a metal's uptake of water are all taken to be fast.", "barriers_and_rates": "The barrier is the largest rise in free energy along the path, from the separate reactants, their complex, or any intermediate that is reached before that rise's top. B3LYP-D4, with estimated thermal terms, judges which minima off the path are so reached. But where such a minimum seemed deep enough to raise the barrier, and its way in lay within about 30 kJ/mol of that top, ωB97M-V at 25 °C settles it for all methods. Every method's barrier is along the path that is lowest by ωB97M-V, which needn't be its own lowest. Rates are Eyring's, with no tunnelling or recrossing. The continuum is that of pure water at 25 °C at every temperature, which is a rough stand-in for a hot or concentrated bath, and its own entropy is counted in the energy. Bringing molecules together costs a gas's entropy here, so a barrier from the separate reactants probably grows too fast with temperature, by roughly 15 kJ/mol in 100 K, and these rates give no reliable activation energy."}, "known_errors": "These calculations missed their check against measurements, in every method. On 31 measured rates of molecules in water, ωB97M-V's barriers are 13 kJ/mol (17%) off on average, which is over a hundredfold in rate. It orders 49 of 53 clearly different pairs of molecules' rates rightly, but its differences are about as far off as the measured ones are large. Against 19 etch rates of Si, Ge and their compounds, each taken as one site's barrier, it's 27 kJ/mol (30%) off, and orders only 16 of 21 clear pairs rightly, so it doesn't predict selectivities. Its 22 activation energies are 30 kJ/mol (51%) too low on average. No molecule tested an oxidation, fluoride's attack on Si, or any bond of Si or Ge but Si–O, and nothing tested HfO₂, ZrO₂, a low-k film or any III–V compound but AlN. For bonds of Ge, ωB97M-V rightly makes SiGe slower than Si in TMAH, but with a barrier 40 kJ/mol (46%) too high. That of Ge in H₂O₂ is 57 (83%) too high, which wrongly makes it slower than Si there, though it really etches far faster. In our own tests, three new searches in place of the one, with an earlier and less thorough way of following them up, moved 102 barriers by 4 kJ/mol (6%) on average, 13 of them by over 10, and by at most 26. Converging and vibrating the structures again in a triple-zeta basis on every atom moved 21 smaller cases' barriers by 1.2 kJ/mol (1.4%) on average, and by at most 4. The forces leave out the grid's response. Adding it, on a finer grid, moved 34 structures' free energies by 0.3 kJ/mol on average (0.4% of a typical barrier), and by at most 3.", "separate_reactants": {"about": "The zero of every level is the cluster alone at 1 mol/L, and the etchant together with its waters at 1 mol/L, each in the continuum.", "cluster": {"centre": "Ge2", "centre's_charge": 0.15, "centre's_neighbours": [{"atoms": "Ge2–H7", "group": "H, which leaves", "length_ang": 1.546, "bond_order": 0.97, "charge": -0.08}, {"atoms": "Ge2–Ge1", "group": "GeH₃", "length_ang": 2.437, "bond_order": 0.99, "charge": 0.28, "angle_from_the_leaving_atom": 110}, {"atoms": "Ge2–Ge3", "group": "GeH₃", "length_ang": 2.437, "bond_order": 0.99, "charge": 0.28, "angle_from_the_leaving_atom": 110}, {"atoms": "Ge2–H8", "group": "H", "length_ang": 1.546, "bond_order": 0.97, "charge": -0.08, "angle_from_the_leaving_atom": 107}], "highest_filled_eV": -9.348, "lowest_empty_eV": 1.337}, "etchant_with_its_waters": {"molecules": "HF + 3 H₂O", "highest_filled_eV": -11.694}}, "mechanism": "direct: no adduct of the new group was found to lie on the path", "lowest_path_found": [{"point": "the reactants' complex", "molecules": "Ge₃H₈ + HF + 3 H₂O", "free_energy_at_25_C_kJ_per_mol": {"ωB97M-V": 28.4, "PBE0-D3(BJ)": 27.8, "r²SCAN-D4": 28.5, "LC-ωPBE-D3(BJ)": 27.1, "CCSD(T)": 31.8, "ωB97M-V in C-PCM": 43.6}, "energy_without_thermal_terms_by_ωB97M-V_kJ_per_mol": -23.1, "centre": "Ge2", "centre's_charge": 0.14, "centre's_neighbours": [{"atoms": "Ge2–H4", "group": "H, which leaves", "length_ang": 1.542, "bond_order": 0.97, "charge": -0.08}, {"atoms": "Ge2–Ge1", "group": "GeH₃", "length_ang": 2.435, "bond_order": 1.0, "charge": 0.27, "angle_from_the_leaving_atom": 110}, {"atoms": "Ge2–Ge3", "group": "GeH₃", "length_ang": 2.438, "bond_order": 0.99, "charge": 0.27, "angle_from_the_leaving_atom": 110}, {"atoms": "Ge2–H12", "group": "H", "length_ang": 1.546, "bond_order": 0.97, "charge": -0.07, "angle_from_the_leaving_atom": 107}]}, {"point": "saddle 1", "what": "Between the two ends of its descents, Ge2–F5 forms, Ge2–H4 breaks, H18 moves from O6 to H4, H19 moves from O7 to O6, H21 moves from F5 to O8 and H22 moves from O8 to O7.", "unstable_mode_per_cm": "1135i", "that_mode_mostly_changes": ["H4–H18", "O6–H18"], "free_energy_at_25_C_kJ_per_mol": {"ωB97M-V": 145.4, "PBE0-D3(BJ)": 141.1, "r²SCAN-D4": 128.6, "LC-ωPBE-D3(BJ)": 147.9, "CCSD(T)": 168.3, "ωB97M-V in C-PCM": 154.7}, "energy_without_thermal_terms_by_ωB97M-V_kJ_per_mol": 101.1, "centre": "Ge2", "centre's_charge": 0.39, "centre's_neighbours": [{"atoms": "Ge2–H4", "group": "H, which leaves", "length_ang": 1.807, "bond_order": 0.46, "charge": -0.23}, {"atoms": "Ge2–Ge1", "group": "GeH₃", "length_ang": 2.435, "bond_order": 0.97, "charge": 0.29, "angle_from_the_leaving_atom": 91}, {"atoms": "Ge2–Ge3", "group": "GeH₃", "length_ang": 2.439, "bond_order": 0.97, "charge": 0.27, "angle_from_the_leaving_atom": 92}, {"atoms": "Ge2–F5", "group": "F", "length_ang": 2.087, "bond_order": 0.28, "charge": -0.7, "hydrogen_bonds_accepted": 1, "angle_from_the_leaving_atom": 174}, {"atoms": "Ge2–H12", "group": "H", "length_ang": 1.538, "bond_order": 0.94, "charge": -0.09, "angle_from_the_leaving_atom": 89}], "other_changing_bonds": [{"atoms": "H4–H18", "length_ang": 1.064, "bond_order": 0.33}, {"atoms": "O6–H18", "length_ang": 1.185, "bond_order": 0.46}, {"atoms": "O6–H19", "length_ang": 1.029, "bond_order": 0.65}, {"atoms": "O7–H19", "length_ang": 1.551, "bond_order": 0.18}]}, {"point": "the products' complex", "molecules": "Ge₃H₇F + H₂ + 3 H₂O", "free_energy_at_25_C_kJ_per_mol": {"ωB97M-V": 16.3, "PBE0-D3(BJ)": 29.2, "r²SCAN-D4": 22.0, "LC-ωPBE-D3(BJ)": 24.0, "CCSD(T)": 21.7, "ωB97M-V in C-PCM": 36.4}, "energy_without_thermal_terms_by_ωB97M-V_kJ_per_mol": -10.8, "centre": "Ge2", "centre's_charge": 0.59, "centre's_neighbours": [{"atoms": "Ge2–H4", "group": "H₂, which leaves", "length_ang": 3.174, "bond_order": 0, "charge": 0.0}, {"atoms": "Ge2–Ge1", "group": "GeH₃", "length_ang": 2.445, "bond_order": 0.97, "charge": 0.28}, {"atoms": "Ge2–Ge3", "group": "GeH₃", "length_ang": 2.444, "bond_order": 0.97, "charge": 0.29}, {"atoms": "Ge2–F5", "group": "F", "length_ang": 1.86, "bond_order": 0.54, "charge": -0.57, "hydrogen_bonds_accepted": 2}, {"atoms": "Ge2–H12", "group": "H", "length_ang": 1.542, "bond_order": 0.95, "charge": -0.07}], "imaginary_modes_counted_as_real_per_cm": ["34i", "17i"]}], "barrier": {"at_25_C_kJ_per_mol": {"ωB97M-V": 145.4, "PBE0-D3(BJ)": 141.1, "r²SCAN-D4": 128.6, "LC-ωPBE-D3(BJ)": 147.9, "CCSD(T)": 168.3, "ωB97M-V in C-PCM": 154.7}, "range_over_the_methods_kJ_per_mol": 39.7, "that_range_as_percent_of_ωB97M-V's_barrier": 27, "by_ωB97M-V_it_runs": "from the separate reactants to saddle 1", "its_parts_by_ωB97M-V_kJ_per_mol": {"energy_in_a_vacuum": 128.7, "the_continuum": -27.6, "zero_point_energy": -5.3, "thermal_enthalpy": 1.5, "minus_T_times_entropy": 48.1}, "the_same_rise_by_the_structures'_B3LYP-D4_kJ_per_mol": 144.4}, "rates": [{"celsius": 25, "barrier_by_ωB97M-V_kJ_per_mol": 145.4, "log10_of_the_rate_per_second_with_1_mol_per_L_of_etchant": {"ωB97M-V": -12.7, "PBE0-D3(BJ)": -11.9, "r²SCAN-D4": -9.7, "LC-ωPBE-D3(BJ)": -13.1, "CCSD(T)": -16.7, "ωB97M-V in C-PCM": -14.3}, "log10_of_the_dilute_rate_constant_from_the_separate_reactants_by_ωB97M-V_L_per_mol_s": -12.7}, {"celsius": 80, "barrier_by_ωB97M-V_kJ_per_mol": 154.9, "log10_of_the_rate_per_second_with_1_mol_per_L_of_etchant": {"ωB97M-V": -10.0, "PBE0-D3(BJ)": -9.4, "r²SCAN-D4": -7.6, "LC-ωPBE-D3(BJ)": -10.4, "CCSD(T)": -13.4, "ωB97M-V in C-PCM": -11.4}}], "net_reaction": {"about": "That bond's reaction with the neutral reagent, between separate molecules in the continuum with no explicit water, each at 1 mol/L but for water, which is pure. Against eight measured equilibria, ωB97M-V's net reactions are 28 kJ/mol (109%) too favourable for the four in which HF replaces a borate's OH, and 6 (47%) off on average for the rest. Against the NBS tables (Wagman et al., J. Phys. Chem. Ref. Data 11, Suppl. 2, 1982), ωB97M-V in SMD hydrates a lone HF 14 kJ/mol (43%) too weakly, and a water 4 kJ/mol (16%) too strongly, which by itself makes the side with HF too high.", "smiles": "F + [GeH3][GeH2][GeH3] >> [F][GeH]([GeH3])[GeH3] + [H][H]", "free_energy_at_25_C_kJ_per_mol": {"ωB97M-V": -27.2, "PBE0-D3(BJ)": -18.7, "r²SCAN-D4": -31.8, "LC-ωPBE-D3(BJ)": -21.8, "CCSD(T)": -19.0, "ωB97M-V in C-PCM": -24.4}, "energy_without_thermal_terms_by_ωB97M-V_kJ_per_mol": -21.5}, "starts_in_the_search": 10093, "series": ["Ge–H, with H or GeH₃ on the centre, in which what changes is the number of GeH₃ groups on the centre", "MH–H with two M′H₃ groups, in which what changes is the elements M and M′", "GeH(GeH₃)₂–H with each etchant"], "structures_ang": {"the separate cluster": ["Ge 0.078 -1.775 1.013", "Ge -0.942 0.286 0.205", "Ge 0.616 1.564 -1.163", "H 1.325 -1.458 1.865", "H -0.905 -2.591 1.881", "H 0.518 -2.656 -0.175", "H -2.202 -0.053 -0.624", "H -1.400 1.145 1.406", "H -0.028 2.865 -1.689", "H 1.074 0.728 -2.376", "H 1.867 1.945 -0.344"], "the reactants' complex": ["Ge -0.601 1.916 1.984", "Ge -1.113 1.464 -0.354", "Ge -2.629 -0.434 -0.566", "H 0.186 1.186 -1.137", "F 2.567 -0.415 -2.136", "O 2.619 0.276 0.577", "O 0.720 -1.929 -1.767", "O 0.694 -1.672 0.891", "H -1.847 2.479 2.701", "H 0.542 2.943 2.129", "H -0.182 0.620 2.708", "H -1.768 2.714 -0.986", "H -2.367 -1.467 0.551", "H -2.442 -1.146 -1.924", "H -4.099 0.022 -0.458", "H -0.114 -1.271 1.248", "H 3.478 0.057 0.969", "H 2.735 0.129 -0.384", "H 1.770 -1.046 -2.021", "H -0.106 -1.599 -2.159", "H 1.368 -0.949 0.908", "H 0.590 -1.879 -0.776"], "saddle 1": ["Ge 1.876 -0.894 -2.727", "Ge 0.614 -0.134 -0.789", "Ge -1.704 -0.843 -0.526", "H 1.219 -1.530 0.188", "F -0.096 1.590 -1.727", "O 0.704 -1.232 2.357", "O -0.786 0.868 2.518", "O -0.803 2.775 0.534", "H 1.486 -0.098 -3.990", "H 3.392 -0.729 -2.491", "H 1.587 -2.388 -2.979", "H 1.301 0.821 0.201", "H -1.858 -1.896 0.591", "H -2.635 0.345 -0.218", "H -2.176 -1.484 -1.851", "H -1.698 3.135 0.443", "H 1.534 -1.041 2.829", "H 0.987 -1.389 1.216", "H 0.126 -0.383 2.411", "H -1.710 0.587 2.599", "H -0.583 2.395 -0.356", "H -0.779 1.522 1.769"], "the products' complex": ["Ge -1.803 -0.683 0.630", "Ge -0.732 0.935 -0.858", "Ge 0.497 2.788 0.155", "H -3.369 2.392 0.139", "F 0.633 -0.048 -1.652", "O 2.614 -0.470 0.290", "O 0.499 -2.899 -1.629", "O 1.584 -2.940 0.976", "H -2.299 -1.898 -0.173", "H -0.780 -1.135 1.687", "H -2.991 0.000 1.330", "H -1.552 1.308 -2.109", "H 1.421 3.426 -0.898", "H -0.496 3.837 0.684", "H 1.342 2.244 1.321", "H 1.976 -2.044 0.839", "H 2.446 0.239 0.929", "H -3.157 2.959 -0.323", "H 0.851 -3.009 -0.718", "H 0.481 -1.933 -1.748", "H 0.835 -2.790 1.573", "H 2.000 -0.281 -0.447"]}, "run_times": ["search by a learned potential (OrbMol-v2) plus a model of solvation, 4 runs (11 to 22 atoms): 69 to 1,545 s each on 16 vCPUs (AMD EPYC).", "convergence of saddles, with the descents to their ends, by B3LYP-D4 in C-PCM water, in PySCF (22 atoms): 784 s on 8 vCPUs (Intel Xeon).", "relaxation of the lowest candidates by B3LYP-D4 in C-PCM water, in PySCF, 2 runs (22 atoms): 366 to 418 s each on 8 vCPUs (AMD EPYC, Intel Xeon).", "vibrations by B3LYP-D4 in C-PCM water, in PySCF, 3 runs (22 atoms): 544 to 764 s each on 16 vCPUs (AMD EPYC, Intel Xeon).", "relaxation of the lowest candidates by B3LYP-D4 in C-PCM water, in PySCF, 5 runs (2 to 11 atoms): 12 to 118 s each on 4 vCPUs (AMD EPYC).", "vibrations by B3LYP-D4 in C-PCM water, in PySCF, 5 runs (2 to 11 atoms): 4 to 311 s each on 4 vCPUs (AMD EPYC).", "search by a learned potential (OrbMol-v2) plus a model of solvation, 2 runs (2 atoms): 11 to 13 s each on 4 vCPUs (AMD EPYC).", "def2-TZVPD single points in PySCF, in four functionals in SMD water, and in ωB97M-V also in C-PCM and a vacuum, 8 runs (2 to 22 atoms): 5 to 531 s each on 4 vCPUs (AMD EPYC, Intel Xeon)."]}